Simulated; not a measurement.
{"formula": "In2Te2S", "space_group": "C2/m", "property": "band gap", "method": {"name": "HSE06, without phonons or spin–orbit coupling, but for the values that name the coupling", "program": "dft", "known_error": "In our tests on 150 semiconductors to which it gave 1 to 4 eV, HSE06 missed the measured gap by 0.3 eV on average, and was up to about 1 eV too narrow in ionic ones."}, "notes": ["The change that spin–orbit coupling makes to the gap is from HSE06 made self-consistent with it.", "In our tests on 16 gaps under 4 eV, HSE06 with the coupling was 0.2 eV narrower than measured on average, and it can be 1 eV narrower in an ionic crystal.", "Coordinates of k are in the reciprocal axes of the conventional cell."], "structure": {"cell": {"a": 15.414, "b": 4.317, "c": 11.884, "beta": 118.47}, "sites": [["In", "4i", 0.1514, 0, 0.0056], ["In", "4i", 0.2192, 0, 0.3619], ["Te", "4i", 0.1454, 0, 0.5438], ["Te", "4i", 0.3676, 0, 0.1578], ["S", "4i", 0.0816, 0, 0.1502]], "relaxed_in": "r²SCAN+rVV10", "starting_structure": "a calculated one from the Alexandria database"}, "values": {"band_gap_eV": 1.92, "gap_type": "indirect", "valence_top_at": "Γ", "conduction_bottom_at": "zone-boundary point k = (1, 0, 0)", "least_direct_gap_eV": 2.07, "least_direct_gap_at": "Γ", "band_gap_with_spin_orbit_eV": 1.78, "least_direct_gap_with_spin_orbit_eV": 1.93}, "ground_state": {"method": "r²SCAN+rVV10", "program": "dft", "energy_above_hull_meV_per_atom": 65, "band_gap_eV": 1.5, "band_gap_with_spin_orbit_eV": 1.39, "magnetic_order": "none"}, "run_times": {"this_property": ["HSE06 single point with band energies (10 atoms, 54 k-points, bands at 5 k-points): 41 s on 16 vCPUs (AMD EPYC).", "HSE06 single point (10 atoms, 16 k-points): 12 s on 16 vCPUs (AMD EPYC).", "HSE06+SOC single point (10 atoms, 16 k-points): 69 s on 16 vCPUs (AMD EPYC).", "Together these used 33 vCPU-minutes."]}}